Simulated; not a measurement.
{"formula": "SrPdZn2", "space_group": "R3m", "property": "electric field gradients and quadrupole couplings", "method": {"name": "r²SCAN", "program": "our DFT code", "known_error": "In our tests on 74 crystals, 83 quadrupole couplings of various elements lay typically 10% from the measured ones, and within 25% four times in five, though small ones can be far off."}, "notes": ["The gradients are for atoms at rest. Vzz is the tensor's principal value of largest size. A coupling is the size of eQVzz/h, for the isotope's tabulated quadrupole moment Q (Stone, IAEA, INDC(NDS)-0833, 2021). A site's number counts its element's sites in the structure's order.", "The gradient at Pd is what is left of large parts that cancel. In our repeats of gradients over 0.3 × 10²¹ V/m² that passed our other checks, our DFT code's and VASP's sizes differed by over a quarter at 3 of 36 sites of Pd and 12 of 55 of Pt."], "caution": "Some of these results are doubtful; see the notes after them.", "values": {"sites": {"Sr": {"Vzz_1e21_V_per_m2": -6.69, "asymmetry": 0.0, "isotope": "87Sr", "quadrupole_coupling_size_MHz": 49.4, "highest_NQR_line_MHz": 8.23}, "Pd": {"Vzz_1e21_V_per_m2": 9.57, "asymmetry": 0.0, "isotope": "105Pd", "quadrupole_coupling_size_MHz": 153, "highest_NQR_line_MHz": 45.8}, "Zn1": {"Vzz_1e21_V_per_m2": 8.72, "asymmetry": 0.0, "Vzz_axis": "along c", "isotope": "67Zn", "quadrupole_coupling_size_MHz": 25.7, "highest_NQR_line_MHz": 7.71}, "Zn2": {"Vzz_1e21_V_per_m2": 7.84, "asymmetry": 0.0, "Vzz_axis": "along c", "isotope": "67Zn", "quadrupole_coupling_size_MHz": 23.1, "highest_NQR_line_MHz": 6.94}}}, "structure": {"cell": {"a": 4.401, "c": 16.119}, "sites": [["Sr", "3a", 0, 0, 0], ["Pd", "3a", 0, 0, 0.1912], ["Zn", "3a", 0, 0, 0.5136], ["Zn", "3a", 0, 0, 0.8094]], "relaxed_in": "r²SCAN", "starting_structure": "a calculated one from the Alexandria database"}, "ground_state": {"method": "r²SCAN", "program": "our DFT code", "energy_above_hull_meV_per_atom": 10, "magnetic_order": "none"}, "notes_on_the_results": {"notes": ["At Sr and Pd, a coarser mesh of k-points may change the gradient by up to a quarter, or by 0.04 × 10²¹ V/m² where it is small."]}, "run_times": {"this_property": ["Our DFT code, r²SCAN single point with electric field gradients, 2 runs (4 atoms): 16 s (5,324 k-points) and 35 s (12,800 k-points) on 16 vCPUs (AMD EPYC)."]}}